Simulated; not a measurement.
{"formula": "Mn3Sn2", "space_group": "R-3m", "property": "altermagnetism and spin splitting", "method": {"name": "r²SCAN", "program": "dft", "known_error": "Its classing of a given order agreed with a second analysis for all 137 antiferromagnets in our tests, so it is as sure as the calculated order and structure."}, "notes": ["The values leave out spin–orbit coupling.", "The remaining notes are on the crystal's structure and ground state.", "r²SCAN can give a metal moments that are too large, or that the real one lacks, and can choose the wrong order.", "r²SCAN's large moments on Mn made several metals' volumes over 5% too large in our tests."], "caution": "The crystal's structure or ground state is in some doubt; see the notes after the results.", "values": {"is_altermagnet": false, "largest_spin_moment_within_a_sphere_μB": 3.68, "best_other_order_less_best_altermagnet_meV_per_magnetic_atom": -58}, "measured": ["Measured on Mn3Sn2 (Pnma): ordered moment 2.3 μB (powder, for Mn, neutron diffraction at low temperature).", "Measured on Mn3Sn2 (Pnma): ordered moment 3 μB (powder, for Mn, neutron diffraction at low temperature)."], "structure": {"cell": {"a": 5.598, "c": 20.793}, "sites": [["Mn", "18h", 0.1637, 0.8363, 0.4436], ["Sn", "6c", 0, 0, 0.1103], ["Sn", "6c", 0, 0, 0.3316]], "relaxed_in": "r²SCAN", "starting_structure": "a guess, made by putting other elements into another crystal's structure, and relaxing or resizing it with learned potentials"}, "ground_state": {"method": "r²SCAN", "program": "dft", "energy_above_hull_meV_per_atom": 8, "magnetic_order": "antiferromagnetic"}, "notes_on_the_results": {"notes": ["In the calculated order, spins are opposed in 2/3 of the Mn–Mn pairs at 2.75 Å and in 2/3 at 2.83 Å. The real crystal's pattern can be another.", "It isn't an altermagnet, since a translation takes one spin's atoms to the other's, which makes the two spins' bands the same at every k-point. Of the orders that were searched, the best altermagnet lies 58 meV per Mn higher. That compares the best order of each sort on the structure and k-points of the search's rougher runs, and so leaves out what each gains by relaxing.", "The remaining notes are on the crystal's structure and ground state.", "The crystal lies 8 meV per atom above another structure of this formula, one from the Materials Project in space group Pnma.", "In its magnetic order, a distortion strains the crystal by up to 1.5% and shifts atoms by up to 0.05 Å, which is averaged out in the structure that is given."]}}